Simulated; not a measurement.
{"title": "Co-reactant's ligand exchange, on amorphous SiO₂ with 4.1 OH per nm²: first SiCl₄ binds at O–H and loses Cl as HCl; and in this step H₂O replaces the grafted group's Cl with OH, releasing HCl", "sort": "co-reactant's ligand exchange", "process": "Steps of this sort occur in a co-reactant's half-cycle of atomic layer deposition. These molecules and this surface are one of many combinations that were calculated for comparison, and need not be a working process.", "equation": "O–SiCl₃* + H₂O → O–SiCl₂(OH)* + HCl", "notation": "A star marks what is bound to the surface. The atoms before a grafted atom count the surface's hydrogens that its ligands have taken, and it may be bonded to more.", "surface": "amorphous SiO₂ with 4.1 OH per nm², carrying the product of O–H* + SiCl₄ → O–SiCl₃* + HCl. Its Si atom is bonded to one O of the face's own", "molecules": ["SiCl₄, silicon tetrachloride", "H₂O, water", "HCl, hydrogen chloride"], "series": [{"series": "on several surfaces: first SiCl₄ binds at X–H and loses Cl as HCl; and in this step H₂O replaces the grafted group's Cl with OH, releasing HCl", "what_changes": "the surface", "here": "amorphous SiO₂ with 4.1 OH per nm²"}, {"series": "on amorphous SiO₂ with 4.1 OH per nm²: first SiL₄ binds at O–H and loses L as HL; and in this step H₂O replaces the grafted group's L with OH, releasing HL", "what_changes": "the ligand L", "here": "Cl"}, {"series": "on amorphous SiO₂ with 4.1 OH per nm²: first a precursor of Si binds at O–H and loses Cl as HCl; and in this step H₂O replaces the grafted group's Cl with OH, releasing HCl", "what_changes": "the rest of the precursor", "here": "SiCl₄"}, {"series": "on amorphous SiO₂ with 4.1 OH per nm²: H₂O replaces one Cl of grafted SiCl₄", "what_changes": "the number of ligands lost to the surface before", "here": 1}], "method": {"slab": "The slab was cut from a glass that the learned potential PET-MAD-S 1.6 quenched from the melt, and that r²SCAN+rVV10 relaxed to zero stress. Its lower part is held, and the cut bonds there are capped with H or OH. That potential chose which silanols to condense, and annealed the top, and r²SCAN+rVV10 then chose among several forms. This is one patch of 1.5 nm² of one glass, whose sites differ from each other and from other patches'. It has strained small rings, and hollows about 5 Å deep. For this record DFT relaxed all but the 34 held atoms of the slab's 104 (Si₃₀H₁₁O₆₀Cl₃), in a periodic cell of 12.05 by 12.04 Å at 91° (1.45 nm²) that is 25 Å high.", "dft": "Plane-wave PAW DFT in our DFT code, with a cutoff of 540 eV (around which the plane waves fade out), the Γ point alone, Gaussian smearing of 0.01 eV and a dipole correction. Each gas is one molecule in a box, at the same cutoff. Structures were converged on r²SCAN+rVV10's own forces, to 0.03 eV/Å unless a doubt says otherwise, by our optimiser, in which a learned potential only chooses the next point. Each energy is then a single point with a search for lower electronic states, magnetic ones included. The values in HSE06-D3(BJ), rev-vdW-DF2, RPBE and ωB97M-V are such single points on r²SCAN+rVV10's structures, and not those methods' own minima or saddles. RPBE has no dispersion term, so can put a state that dispersion binds, as it does a large adsorbed molecule, far too high.", "search": "Paths were searched with the potential PET-MAD (PET-MAD-S 1.6, learned from r²SCAN without spin), with D3(BJ) added. From 5 choices of reacting atoms it relaxed 224 poses with the bonds half made, tried to climb from 32 of them to saddles, and drove the bonds from 20 other starts, and found 49 paths, repeats included. The choices were of these sorts: at the grafted Si, with the molecule's hydrogen going straight to the Cl; at the grafted Si, with the molecule's proton passed on by an OH bonded to one Si. A second learned potential made 183 further searches for saddles and relaxed 200 poses of the adsorbed gas. The path that is given began as the second potential's proposal. 10 of the lowest paths were then tried in DFT. The record gives one that runs downhill from the gas if there is one, and otherwise the lowest, preferring those without side reactions. Each saddle has a negative curvature in DFT, and was followed down on both sides. A lower path, or another reaction altogether, may exist. Any barrier between the gas and the path's start wasn't searched for in DFT.", "clusters": "A value “on a cluster” is the slab's in ωB97M-V, plus the named method's less ωB97M-V's on H7Cl3O3Si2, which is cut from each structure around the reacting atoms, with H on its 4 cut bonds. A gas is its own cluster. Those runs are our DFT code's, all-electron and scalar-relativistic, with the functionals in x2c-TZVPPall with added diffuse functions, and with no counterpoise correction. CCSD(T) is on restricted Hartree–Fock orbitals, with a frozen core and frozen natural orbitals, in x2c-TZVPPall, and MP2 adds the step to x2c-QZVPPall with diffuse functions, without extrapolating. Whatever the cluster leaves out, such as most of a molecule's binding by dispersion, stays the hybrid's. As a test of the cut, the change from r²SCAN+rVV10 to ωB97M-V in the barrier differs by 0.01 eV between cluster and slab, or 1% of that value.", "zero_point_terms": "They are harmonic, from the vibrations of 11 atoms at and around the reacting bonds, with all the others held. Each is for r²SCAN+rVV10's own states, and needn't suit a method whose value is between others.", "warnings": "The optimiser's points go through the program's interface for dynamics, which can warn of a trajectory's energy whenever the search jumps to an unrelated structure. A real change of electronic state at a given structure shows against its single point, and is then listed as a doubt."}, "known_errors": ["This sort of step missed our check against measurements. Against 4 measured apparent activation energies, of silanes with silica's OH and of water with Al–CH₃, with zero-point terms added, r²SCAN+rVV10 was off by 0.27 eV on average (31% of their mean size), and too low in 2. On the same structures the error was 0.26 eV (30%) in HSE06-D3(BJ), 0.28 eV (33%) in rev-vdW-DF2, 0.48 eV (56%) in RPBE. Of 5 differences over 0.3 eV between those cases, r²SCAN+rVV10 had the right sign in 3, and was off by 0.45 eV (55%) on average. One reference was measured in supercritical CO₂, and one is our slope through two measured rates. No barrier of a metal precursor, or on a nitride, was checked. As a rough test of energies, one molecule's ligand exchanges in r²SCAN+rVV10 released this share of a whole cycle's measured heat, which includes the film's condensation: 72% for Al₂O₃.", "In 97 random steps of this kind, searched with one potential, a second search with twice the tries found a path more than 0.1 eV lower, or one with no barrier, in 16, where barriers averaged 0.9 eV. Three slower ones hadn't ended, and neither search can find a mechanism that wasn't among its routes.", "On our structures, mostly of non-metals, VASP's single points repeated 133 of r²SCAN+rVV10's barriers to 0.008 eV on average (1% of their mean size), and 159 reaction energies to 0.012 eV (1%). A finer k-mesh moved such values by under 0.01 eV on average (under 1%), and by 0.17 eV at most.", "Energies are electronic ones, extrapolated to no smearing, with no zero-point, thermal or entropy terms and no spin–orbit coupling. They hold for this slab and coverage, and the slab's size wasn't varied for this case."], "doubts": ["Some of these results are doubtful; see the notes after them."], "reacting_bonds": {"site_and_mechanism": "at the grafted Si, with the molecule's proton passed on by an OH bonded to one Si", "bonds_to_form": ["Si101–O105", "H106–O99", "H100–Cl104"], "bonds_to_break": ["O105–H106", "O99–H100", "Si101–Cl104"]}, "outcome": "One saddle was found on the path.", "values": [{"quantity": "barrier", "definition": "The energy of the saddle less that of the adsorbed complex. The path itself starts 0.62 eV above the latter, and no barrier between those two was calculated.", "eV": {"r²SCAN+rVV10": 0.7, "CCSD(T) on a cluster": 0.95, "HSE06-D3(BJ)": 0.86, "rev-vdW-DF2": 0.8, "RPBE": 1.2, "ωB97M-V": 0.87}, "agreement": "The slab's 4 methods with dispersion span 0.17 eV, or 24% of r²SCAN+rVV10's value.", "zero_point_term_to_add_eV": {"r²SCAN+rVV10": -0.06}}, {"quantity": "saddle's energy from the gas", "definition": "The energy of the saddle less that of the reactants apart. It's negative where the saddle lies below the gas's level.", "eV": {"r²SCAN+rVV10": 0.15, "CCSD(T) on a cluster": 0.44, "HSE06-D3(BJ)": 0.34, "rev-vdW-DF2": 0.29, "RPBE": 0.9, "ωB97M-V": 0.35}, "agreement": "The slab's 4 methods with dispersion agree on the sign, and span 0.20 eV, or 133% of r²SCAN+rVV10's value. RPBE, without dispersion, has the same sign as r²SCAN+rVV10.", "zero_point_term_to_add_eV": {"r²SCAN+rVV10": 0.02}}, {"quantity": "reverse barrier", "definition": "The energy of the saddle less that of the path's end.", "eV": {"r²SCAN+rVV10": 0.65, "CCSD(T) on a cluster": 0.93, "HSE06-D3(BJ)": 0.69, "rev-vdW-DF2": 0.67, "RPBE": 1.0, "ωB97M-V": 0.81}, "agreement": "The slab's 4 methods with dispersion span 0.16 eV, or 25% of r²SCAN+rVV10's value.", "zero_point_term_to_add_eV": {"r²SCAN+rVV10": 0.01}}, {"quantity": "adsorption energy", "definition": "The energy of the adsorbed complex less that of the reactants apart. It's negative where the gas binds, before it reacts. Only places near the reacting sites were searched.", "eV": {"r²SCAN+rVV10": -0.55, "CCSD(T) on a cluster": -0.51, "HSE06-D3(BJ)": -0.52, "rev-vdW-DF2": -0.51, "RPBE": -0.3, "ωB97M-V": -0.52}, "agreement": "The slab's 4 methods with dispersion agree on the sign, and span 0.04 eV, or 7% of r²SCAN+rVV10's value. RPBE, without dispersion, has the same sign as r²SCAN+rVV10.", "zero_point_term_to_add_eV": {"r²SCAN+rVV10": 0.09}}, {"quantity": "reaction energy", "definition": "The energy of the products apart less that of the reactants apart. It's negative where the step releases energy. The surface after was relaxed from this path's end, and may not be in its lowest form.", "eV": {"r²SCAN+rVV10": -0.14, "CCSD(T) on a cluster": -0.18, "HSE06-D3(BJ)": 0.02, "rev-vdW-DF2": -0.05, "RPBE": -0.07, "ωB97M-V": -0.13}, "agreement": "The slab's 4 methods with dispersion lie on both sides of zero, and span 0.16 eV, or 114% of r²SCAN+rVV10's value. RPBE, without dispersion, has the same sign as r²SCAN+rVV10.", "zero_point_term_to_add_eV": {"r²SCAN+rVV10": -0.04}}, {"quantity": "reaction energy to the lowest product found", "definition": "The same equation's energy, to the lowest product of a separate search over sites and conformers, which a learned potential proposed and DFT relaxed. No path to that product was calculated. This case's series take this value. Its route or site, before it relaxed: at the grafted Si, with the molecule's proton passed on by an OH bonded to one Si. In it O99 is bonded to H106 and Si79; Si101 is bonded to O105, O92, Cl102 and Cl104; O105 is bonded to H107 and Si101; H106 is bonded to O99.", "eV": {"r²SCAN+rVV10": -0.34, "HSE06-D3(BJ)": -0.2, "rev-vdW-DF2": -0.28, "RPBE": -0.24, "ωB97M-V": -0.29}, "agreement": "The slab's 4 methods with dispersion agree on the sign, and span 0.14 eV, or 41% of r²SCAN+rVV10's value. RPBE, without dispersion, has the same sign as r²SCAN+rVV10."}, {"quantity": "reaction energy before anything leaves", "definition": "The energy of the path's end less that of the reactants apart.", "eV": {"r²SCAN+rVV10": -0.49, "CCSD(T) on a cluster": -0.49, "HSE06-D3(BJ)": -0.35, "rev-vdW-DF2": -0.38, "RPBE": -0.1, "ωB97M-V": -0.46}, "agreement": "The slab's 4 methods with dispersion agree on the sign, and span 0.14 eV, or 29% of r²SCAN+rVV10's value. RPBE, without dispersion, has the same sign as r²SCAN+rVV10.", "zero_point_term_to_add_eV": {"r²SCAN+rVV10": 0.02}}, {"quantity": "desorption energy of what leaves", "definition": "The energy of the products apart less that of the path's end. It includes the surface's relaxation afterwards, and no barrier to it was searched for.", "eV": {"r²SCAN+rVV10": 0.35, "CCSD(T) on a cluster": 0.31, "HSE06-D3(BJ)": 0.38, "rev-vdW-DF2": 0.33, "RPBE": 0.03, "ωB97M-V": 0.32}, "agreement": "The slab's 4 methods with dispersion agree on the sign, and span 0.06 eV, or 17% of r²SCAN+rVV10's value.", "zero_point_term_to_add_eV": {"r²SCAN+rVV10": -0.05}}], "rate_constants": {"about": "log₁₀ of rates in s⁻¹ over one saddle at one site, by harmonic transition-state theory. Each takes its method's energies, and r²SCAN+rVV10's quantum vibrations of the atoms that the zero-point terms cover, with those under 50 cm⁻¹ raised to that. The spread is that of the methods with dispersion. It isn't the whole error, since tunnelling, other paths, anharmonic motion and the other atoms' entropy are left out. None is given where a barrier is too low for the theory, or from a molecule that the method binds by under 3kT. They haven't been checked against measurements, and aren't rates of growth or etching.", "tables": [{"of": "From the gas over the saddle. It's for a free site and an ideal gas at 1 Torr, and holds while adsorbed molecules mostly desorb again. None is given where they would mostly fill the site.", "rates": [{"celsius": 100, "log10_per_second": {"r²SCAN+rVV10": -0.9, "CCSD(T) on a cluster": -4.7, "HSE06-D3(BJ)": -3.4, "rev-vdW-DF2": -2.7, "RPBE": -11.0, "ωB97M-V": -3.6}, "spread_in_decades": 3.8}, {"celsius": 200, "log10_per_second": {"r²SCAN+rVV10": -0.6, "CCSD(T) on a cluster": -3.6, "HSE06-D3(BJ)": -2.5, "rev-vdW-DF2": -2.0, "RPBE": -8.5, "ωB97M-V": -2.7}, "spread_in_decades": 3.0}, {"celsius": 300, "log10_per_second": {"r²SCAN+rVV10": -0.3, "CCSD(T) on a cluster": -2.8, "HSE06-D3(BJ)": -2.0, "rev-vdW-DF2": -1.5, "RPBE": -6.9, "ωB97M-V": -2.1}, "spread_in_decades": 2.5}, {"celsius": 400, "log10_per_second": {"r²SCAN+rVV10": -0.2, "CCSD(T) on a cluster": -2.3, "HSE06-D3(BJ)": -1.6, "rev-vdW-DF2": -1.2, "RPBE": -5.8, "ωB97M-V": -1.7}, "spread_in_decades": 2.1}]}, {"of": "From the adsorbed complex over the saddle. The molecule can desorb instead, so this doesn't rank gases by how readily they react.", "rates": [{"celsius": 100, "log10_per_second": {"r²SCAN+rVV10": 2.3, "CCSD(T) on a cluster": -1.1, "HSE06-D3(BJ)": 0.1, "rev-vdW-DF2": 0.9, "RPBE": -4.4, "ωB97M-V": 0.0}, "spread_in_decades": 3.4}, {"celsius": 200, "log10_per_second": {"r²SCAN+rVV10": 3.9, "CCSD(T) on a cluster": 1.3, "HSE06-D3(BJ)": 2.2, "rev-vdW-DF2": 2.9, "RPBE": -1.3, "ωB97M-V": 2.1}, "spread_in_decades": 2.6}, {"celsius": 300, "log10_per_second": {"r²SCAN+rVV10": 5.0, "CCSD(T) on a cluster": 2.8, "HSE06-D3(BJ)": 3.6, "rev-vdW-DF2": 4.1, "RPBE": 0.6, "ωB97M-V": 3.5}, "spread_in_decades": 2.2}, {"celsius": 400, "log10_per_second": {"r²SCAN+rVV10": 5.7, "CCSD(T) on a cluster": 3.9, "HSE06-D3(BJ)": 4.6, "rev-vdW-DF2": 5.0, "RPBE": 2.0, "ωB97M-V": 4.5}, "spread_in_decades": 1.8}]}, {"of": "Backwards from the path's end over the saddle. The molecule can desorb instead, so this doesn't rank gases by how readily they react.", "rates": [{"celsius": 100, "log10_per_second": {"r²SCAN+rVV10": 2.5, "CCSD(T) on a cluster": -1.3, "HSE06-D3(BJ)": 1.9, "rev-vdW-DF2": 2.2, "RPBE": null, "ωB97M-V": 0.4}, "spread_in_decades": 3.8}, {"celsius": 200, "log10_per_second": {"r²SCAN+rVV10": 4.3, "CCSD(T) on a cluster": 1.3, "HSE06-D3(BJ)": 3.8, "rev-vdW-DF2": 4.1, "RPBE": null, "ωB97M-V": 2.6}, "spread_in_decades": 3.0}, {"celsius": 300, "log10_per_second": {"r²SCAN+rVV10": 5.4, "CCSD(T) on a cluster": 3.0, "HSE06-D3(BJ)": 5.0, "rev-vdW-DF2": 5.2, "RPBE": null, "ωB97M-V": 4.0}, "spread_in_decades": 2.4}, {"celsius": 400, "log10_per_second": {"r²SCAN+rVV10": 6.2, "CCSD(T) on a cluster": 4.1, "HSE06-D3(BJ)": 5.9, "rev-vdW-DF2": 6.1, "RPBE": null, "ωB97M-V": 5.0}, "spread_in_decades": 2.1}]}]}, "states": {"about": "All of these are r²SCAN+rVV10's, unless a key names another method. An atom's number is its place in the cell, and a bonded neighbour is any atom within about 1.3 times the sum of the covalent radii, which at a saddle can be a mere contact. Energies count from the surface before the step, with any arriving gas far away. An imaginary wavenumber is from DFT's curvature along a direction that the optimiser's model gave, so its size is a lower limit. Stiff vibrations are the harmonic ones above 1300 cm⁻¹, of the atoms around the reacting bonds alone. A slab's gap and edges are those of the whole thin slab at its k-points, surface states and underside included, so they aren't the material's own. Where a molecule has no bound empty level, its LUMO is a state of its box. The dipole is the whole cell's, and is positive where its positive end is on top.", "in_order": [{"state": "the surface before the step", "is": "a minimum", "lengths_Å": {"H100–Cl104": 2.41, "O99–H100": 0.96, "Si101–Cl104": 2.05}, "stiff_vibrations_per_cm": [3748], "bonded_neighbours_Å": {"O99": "H100 0.96, Si79 1.63", "H100": "O99 0.96", "Si101": "O92 1.60, Cl102 2.01, Cl103 2.02, Cl104 2.05", "Cl104": "Si101 2.05"}, "bader_charges_e": {"O99": -1.46, "H100": 0.62, "Si101": 3.13, "Cl104": -0.77}, "gap_eV": {"r²SCAN+rVV10": 6.25, "HSE06-D3(BJ)": 7.41}, "band_edges_from_the_vacuum_eV": {"r²SCAN+rVV10": {"highest_filled": -8.39, "lowest_empty": -2.13}, "HSE06-D3(BJ)": {"highest_filled": -9.33, "lowest_empty": -1.92}}, "dipole_e_Å": -0.66}, {"state": "the arriving gas", "is": "a molecule of H₂O", "lengths_Å": {"O105–H106": 0.96}, "stiff_vibrations_per_cm": [1642, 3811, 3913], "bonded_neighbours_Å": {"O105": "H106 0.96, H107 0.96", "H106": "O105 0.96"}, "bader_charges_e": {"O105": -1.13, "H106": 0.57}, "homo_lumo_gap_eV": {"r²SCAN+rVV10": 7.22, "HSE06-D3(BJ)": 7.97}}, {"state": "the adsorbed complex", "is": "a minimum off the path, the lowest that was found with the gas whole, which may lie at another site", "energy_eV": -0.55, "lengths_Å": {"O105–H106": 0.96, "O105–H100": 1.71, "H107–Cl104": 2.49}, "stiff_vibrations_per_cm": [1645, 3384, 3749, 3862], "bonded_neighbours_Å": {"H100": "O99 0.98", "Cl104": "Si101 2.04", "O105": "H106 0.96, H107 0.97", "H106": "O105 0.96", "H107": "O105 0.97"}, "bader_charges_e": {"H100": 0.66, "Cl104": -0.76, "O105": -1.18, "H106": 0.6, "H107": 0.6, "sum over the atoms from the gas": 0.03}, "gap_eV": {"r²SCAN+rVV10": 6.25, "HSE06-D3(BJ)": 7.41}, "dipole_e_Å": -0.48}, {"state": "the path's start", "is": "a minimum", "energy_eV": 0.07, "lengths_Å": {"Si101–O105": 1.75, "H106–O99": 1.39, "H100–Cl104": 2.17, "O105–H106": 1.06, "O99–H100": 0.98, "Si101–Cl104": 2.22}}, {"state": "the saddle", "is": "a saddle", "energy_eV": 0.15, "lengths_Å": {"Si101–O105": 1.68, "H106–O99": 1.06, "H100–Cl104": 1.78, "O105–H106": 1.42, "O99–H100": 1.06, "Si101–Cl104": 2.41}, "angles_deg": {"H106–O105–Si101": 134, "Cl104–Si101–O105": 84, "O105–H106–O99": 153, "H100–O99–H106": 95, "O99–H100–Cl104": 155, "Si101–Cl104–H100": 97}, "imaginary_wavenumber_per_cm": 107, "stiff_vibrations_per_cm": [1550, 2106, 2495, 3772], "bonded_neighbours_Å": {"O99": "H106 1.06, H100 1.06, Si79 1.67", "H100": "O99 1.06", "Si101": "O92 1.63, O105 1.68, Cl102 2.03, Cl103 2.22, Cl104 2.41", "Cl104": "Si101 2.41", "O105": "H107 0.96, Si101 1.68", "H106": "O99 1.06"}, "bader_charges_e": {"O99": -1.44, "H100": 0.62, "Si101": 3.16, "Cl104": -0.7, "O105": -1.42, "H106": 0.69}, "gap_eV": {"r²SCAN+rVV10": 5.35, "HSE06-D3(BJ)": 6.21}, "dipole_e_Å": -0.85}, {"state": "the path's end", "is": "a minimum", "energy_eV": -0.49, "lengths_Å": {"Si101–O105": 1.63, "H106–O99": 0.97, "H100–Cl104": 1.31, "O105–H106": 1.9, "O99–H100": 1.78, "Si101–Cl104": 4.37}, "stiff_vibrations_per_cm": [2539, 3606, 3684], "bonded_neighbours_Å": {"O99": "H106 0.97, Si79 1.62", "H100": "Cl104 1.31", "Si101": "O92 1.62, O105 1.63, Cl102 2.01, Cl103 2.04", "Cl104": "H100 1.31", "O105": "H107 0.97, Si101 1.63", "H106": "O99 0.97"}, "bader_charges_e": {"O99": -1.48, "H100": 0.38, "Si101": 3.21, "Cl104": -0.41, "O105": -1.46, "H106": 0.67}, "gap_eV": {"r²SCAN+rVV10": 5.69, "HSE06-D3(BJ)": 6.59}, "dipole_e_Å": -0.62}, {"state": "the surface after the step", "is": "a minimum", "lengths_Å": {"Si101–O105": 1.62, "H106–O99": 0.97, "O105–H106": 1.81}, "stiff_vibrations_per_cm": [3616, 3689], "bonded_neighbours_Å": {"O99": "H106 0.97, Si79 1.60", "Si101": "O92 1.62, O105 1.62, Cl102 2.01, Cl103 2.04", "O105": "H107 0.97, Si101 1.62", "H106": "O99 0.97"}, "bader_charges_e": {"O99": -1.5, "Si101": 3.21, "O105": -1.47, "H106": 0.66}, "gap_eV": {"r²SCAN+rVV10": 6.09, "HSE06-D3(BJ)": 7.23}, "band_edges_from_the_vacuum_eV": {"r²SCAN+rVV10": {"highest_filled": -8.11, "lowest_empty": -2.01}, "HSE06-D3(BJ)": {"highest_filled": -9.04, "lowest_empty": -1.81}}, "dipole_e_Å": -0.57}, {"state": "the leaving gas", "is": "a molecule of HCl", "lengths_Å": {"H100–Cl104": 1.28}, "stiff_vibrations_per_cm": [2972], "bonded_neighbours_Å": {"H100": "Cl104 1.28", "Cl104": "H100 1.28"}, "bader_charges_e": {"H100": 0.29, "Cl104": -0.29}, "homo_lumo_gap_eV": {"r²SCAN+rVV10": 7.77, "HSE06-D3(BJ)": 8.29}}]}, "structures": {"about": "Positions in Å of the reacting groups and the atoms that hold them, with the vacuum along +z. The slab is periodic in its plane, so two bonded atoms may be printed a cell apart. The minima and saddles are r²SCAN+rVV10's.", "the path's start": "Si79 11.21 6.63 14.82; O92 11.10 0.78 15.84; O99 11.45 5.35 15.84; H100 12.31 4.88 15.80; Si101 11.28 1.86 17.04; Cl102 12.38 1.33 18.67; Cl103 9.36 1.24 18.06; Cl104 13.00 2.84 16.04; O105 10.45 3.39 16.88; H106 10.77 4.27 16.39; H107 9.53 3.43 17.18", "the saddle": "Si79 11.20 6.62 14.81; O92 11.11 0.85 15.84; O99 11.43 5.31 15.82; H100 12.21 4.61 15.71; Si101 11.19 1.93 17.06; Cl102 12.48 1.48 18.55; Cl103 9.38 1.17 18.10; Cl104 12.96 3.00 15.83; O105 10.44 3.43 16.96; H106 10.76 4.64 16.28; H107 9.60 3.45 17.42", "the path's end": "Si79 11.23 6.53 14.89; O92 11.14 0.83 15.84; O99 11.45 5.29 15.91; H100 13.04 4.48 15.98; Si101 10.75 1.57 17.23; Cl102 12.41 1.77 18.34; Cl103 9.37 0.43 18.21; Cl104 14.20 3.89 15.85; O105 10.12 3.05 16.95; H106 10.77 4.65 16.16; H107 9.16 3.10 16.83"}, "notes_on_the_results": {"doubts": ["The path's start lies 0.62 eV above the adsorbed complex. No path up to it was converged, so a higher saddle may lie there. Or a much easier way may start from that complex."]}, "run_times": ["search for the lowest product with the learned potential PET-MAD and D3(BJ), 2 runs (106 to 107 atoms): 354 to 729 s each on 16 vCPUs (AMD EPYC, Intel Xeon).", "first guesses at the step's saddles with the learned potential PET-MAD and D3(BJ), 2 runs (106 to 107 atoms): 299 to 496 s each on 16 vCPUs (AMD EPYC, Intel Xeon).", "relaxations with a learned potential, and not DFT, 3 runs (104 to 107 atoms): 34 to 55 s each on one shared H100.", "checks of the proposed structures with the learned potential PET-MAD and D3(BJ), 3 runs (106 to 107 atoms): 34 to 672 s each on 8 vCPUs (AMD EPYC, Intel Xeon).", "r²SCAN+rVV10 relaxation in our DFT code, with the learned potential PET-MAD choosing the steps, 17 runs (101 to 107 atoms): 29 to 120 s each on 16 vCPUs (AMD EPYC, Intel Xeon).", "r²SCAN+rVV10 single point in our DFT code, with a search for lower electronic states, 20 runs (101 to 107 atoms): 37 to 97 s each on 16 vCPUs (AMD EPYC, Intel Xeon).", "r²SCAN+rVV10 relaxation of a molecule in our DFT code, with the learned potential PET-MAD choosing the steps, 3 runs (2 to 5 atoms): 12 to 17 s each on 8 vCPUs (AMD EPYC).", "r²SCAN+rVV10 single point of a molecule in our DFT code, with a search for lower electronic states, 3 runs (2 to 5 atoms): 15 to 20 s each on 8 vCPUs (AMD EPYC).", "search for the step's paths with the learned potential PET-MAD and D3(BJ) (107 atoms): 3,905 s on 16 vCPUs (Intel Xeon).", "searches for saddles and their ends with a learned potential, and not DFT, 3 runs (107 atoms): 44 to 193 s each on one shared H100.", "turning groups about their bonds, with no energies: 2 s on 4 vCPUs (AMD EPYC).", "r²SCAN+rVV10 search for saddles and their ends in our DFT code, with the learned potential PET-MAD choosing the steps, 2 runs (107 atoms): 1,016 to 2,236 s each on 16 vCPUs (AMD EPYC, Intel Xeon).", "rev-vdW-DF2 single point in our DFT code, with a search for lower electronic states, 2 runs (104 to 105 atoms): 48 to 74 s each on 16 vCPUs (AMD EPYC, Intel Xeon).", "RPBE single point in our DFT code, with a search for lower electronic states, 2 runs (104 to 105 atoms): 23 to 42 s each on 16 vCPUs (AMD EPYC, Intel Xeon).", "HSE06-D3(BJ) single point in our DFT code, with a search for lower electronic states, 2 runs (104 to 105 atoms): 11 to 15 s each on one H200.", "ωB97M-V single point in our DFT code, with a search for lower electronic states, 2 runs (104 to 105 atoms): 22 to 26 s each on one H200.", "rev-vdW-DF2 single point of a molecule in our DFT code, with a search for lower electronic states, 2 runs (2 to 3 atoms): 11 to 14 s each on 8 vCPUs (AMD EPYC).", "RPBE single point of a molecule in our DFT code, with a search for lower electronic states, 2 runs (2 to 3 atoms): 6 to 8 s each on 8 vCPUs (AMD EPYC).", "HSE06-D3(BJ) single point of a molecule in our DFT code, with a search for lower electronic states, 2 runs (2 to 3 atoms): 12 to 14 s each on 8 vCPUs (AMD EPYC).", "ωB97M-V single point of a molecule in our DFT code, with a search for lower electronic states, 2 runs (2 to 3 atoms): 34 to 35 s each on 8 vCPUs (AMD EPYC).", "rev-vdW-DF2 single points on 4 structures in our DFT code, with a search for lower electronic states (107 atoms): 138 s on 16 vCPUs (AMD EPYC).", "RPBE single points on 4 structures in our DFT code, with a search for lower electronic states (107 atoms): 92 s on 16 vCPUs (AMD EPYC).", "HSE06-D3(BJ) single points on 4 structures in our DFT code, with a search for lower electronic states (107 atoms): 55 s on one H200.", "ωB97M-V single points on 4 structures in our DFT code, with a search for lower electronic states (107 atoms): 92 s on one H200.", "r²SCAN+rVV10 force constants by finite differences in our DFT code, 5 runs (104 to 107 atoms): 335 to 664 s each on 16 vCPUs (AMD EPYC, Intel Xeon).", "r²SCAN+rVV10 force constants by finite differences in our DFT code, 2 runs (2 to 3 atoms): 30 to 35 s each on 8 vCPUs (AMD EPYC).", "single points of a molecule or a capped cluster in HSE06-D3(BJ), ωB97M-V, r²SCAN+rVV10, in a triple-zeta basis, in our DFT code, 7 runs (2 to 15 atoms): 4 to 13 s each on 8 vCPUs (AMD EPYC).", "CCSD(T) of a molecule or a capped cluster in a triple-zeta basis, with MP2 in a quadruple-zeta one, in our DFT code, 5 runs (12 to 15 atoms): 37 to 87 s each on 16 vCPUs (AMD EPYC, Intel Xeon).", "CCSD(T) of a molecule or a capped cluster in a triple-zeta basis, with MP2 in a quadruple-zeta one, in our DFT code, 2 runs (2 to 3 atoms): 4 to 5 s each on 8 vCPUs (AMD EPYC)."]}